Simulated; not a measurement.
{"formula": "Ce3FeInS7", "space_group": "P6_3", "property": "a calculation that gave no result", "of": {"calculation": "small strains"}, "method": {"name": "small strains, for the crystal as relaxed in r²SCAN", "program": "The DFT code for the ground state"}, "notes": ["The remaining notes are on the crystal's structure and ground state.", "r²SCAN leaves the 4f electron of trivalent Ce at the Fermi level, which can make an insulator a metal. A partly filled 4f shell has several states in r²SCAN, and a calculation can end in one that is up to 0.1 eV per atom above the lowest.", "Beside the open 4f shell of trivalent Ce, Eu or Yb, the gap in r²SCAN usually opens at the 4f levels, and was 4 to 8 times too narrow in our tests on five oxides.", "r²SCAN can choose the wrong magnetic order, or give one to a crystal that really has none."], "caution": "The crystal's structure or ground state is in some doubt; see the notes after the results.", "structure": {"cell": {"a": 10.053, "c": 6.337}, "sites": [["Ce", "6c", 0.1499, 0.3733, 0], ["Fe", "2a", 0, 0, 0.3177], ["In", "2b", "1/3", "2/3", 0.4296], ["S", "2b", "1/3", "2/3", 0.8092], ["S", "6c", 0.081, 0.5671, 0.2602], ["S", "6c", 0.0962, 0.2287, 0.5794]], "relaxed_in": "r²SCAN", "starting_structure": "a measured one from the Crystallography Open Database"}, "ground_state": {"method": "r²SCAN", "program": "dft", "energy_above_hull_meV_per_atom": 20, "magnetic_order": "ferrimagnetic", "kind_of_order_is_decided_in_this_method": false}, "notes_on_the_results": {"notes": ["A strained cell's electrons did not reach self-consistency.", "The remaining notes are on the crystal's structure and ground state.", "The magnetic order is undecided, since the runs disagree on how the lowest states rank.", "In its magnetic order, a distortion strains the crystal by up to 0.4% and shifts atoms by up to 0.04 Å, which is averaged out in the structure that is given."]}, "run_times": {"this_calculation": ["r²SCAN relaxation in a fixed cell for the elastic constants, with its SCF unconverged, 7 runs (24 atoms, 200 k-points, spin-polarised): 21 to 56 min each on 16 vCPUs (AMD EPYC), summing to 4.2 h."]}}